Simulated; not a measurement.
{"formula": "RbF·H2O", "space_group": "Pnma", "property": "relaxed structure and formation energy", "method": {"name": "r²SCAN", "program": "dft", "known_error": "On oxides and halides in our tests, it missed measured formation enthalpies by 0.07 eV per atom and volumes by 1% on average. Its competing phases and elements may have used one too. Put on one zero, their energies agreed within 0.13 meV per atom in nine of ten, but about one magnetic run in fifty ended in another state."}, "notes": ["A learned potential took the relaxation's first steps, and DFT finished it. No distortion of lower symmetry was looked for, except any that an order of spins or orbitals brings, so the crystal may be unstable against one.", "The hull is built from a list of measured and predicted phases of these elements, in the same method. Most of those were relaxed by a learned potential and then loosely by DFT, which in a few left the potential's cell as it was.", "The formation energy leaves out zero-point energy, which matters with so much hydrogen.", "The formation energy is relative to bcc Rb, O₂ molecules, H₂ molecules and F₂ molecules.", "Our list of phases has no other structure of this formula, so none was compared.", "The gap in r²SCAN is typically 20 to 30% too narrow, by our tests."], "values": {"formation_energy_eV_per_atom": -1.8, "energy_above_hull_meV_per_atom": 0, "cohesive_energy_eV_per_atom": 3.63, "band_gap_eV": 6.3, "gap_is_direct": true, "least_direct_gap_eV": 6.3, "density_g_per_cm3": 2.94, "volume_Å3_per_atom": 13.82, "magnetic_order": "none", "dimensions_of_bonding": 3, "is_polar": false, "nearest_neighbours_Å": {"O–H": 0.99, "H–F": 1.62, "Rb–F": 2.83}, "neighbours": {"Rb": "4 F (2 at 2.83, 1 at 2.85 and 1 at 2.88 Å) and 6 O at 2.89 to 3.49 Å", "O": "2 H at 0.99 Å (105° apart) and 6 Rb at 2.89 to 3.49 Å", "H": "1 O at 0.99 Å, facing 1 F at 1.62 Å (O–H···F 177°)", "F": "2 H at 1.62 Å (bonded to other atoms) and 4 Rb (2 at 2.83, 1 at 2.85 and 1 at 2.88 Å)"}, "lowest_mixture_of_other_formulas": [{"formula": "RbF·2H2O", "space_group": "Pmc2_1", "share_of_atoms": 0.8, "formation_energy_eV_per_atom": -1.517, "structure_is_by_analogy": true}, {"formula": "RbF", "space_group": "Fm-3m", "share_of_atoms": 0.2, "formation_energy_eV_per_atom": -2.87, "structure_is_from": "the Materials Project"}], "energy_above_that_mixture_meV_per_atom": -12}, "structure": {"cell": {"a": 7.994, "b": 4.172, "c": 8.284}, "sites": [["Rb", "4c", 0.2406, 0.25, 0.0472], ["O", "4c", 0.4942, 0.25, 0.7977], ["H", "8d", 0.0325, 0.0621, 0.7647], ["F", "4c", 0.398, 0.25, 0.3595]], "relaxed_in": "r²SCAN", "before_relaxation": {"source": "a calculated one from the Materials Project", "space_group": "Pnma", "cell": {"a": 8.187, "b": 4.221, "c": 8.475}, "sites": [["Rb", "4c", 0.2403, 0.25, 0.0422], ["O", "4c", 0.4952, 0.25, 0.8024], ["H", "8d", 0.0317, 0.0611, 0.7597], ["F", "4c", 0.4019, 0.25, 0.3528]]}}, "notes_on_the_results": {"notes": ["No moments survive from a start with parallel spins.", "The band gap is direct, at Γ. The valence bands are as high at a point near k = (0, 0, 0.39), to within 0.01 eV. Here k is in the reciprocal axes of the conventional cell."]}, "run_times": {"relaxation_and_ground_state": ["r²SCAN single point, 2 runs (20 atoms): 9 s (160 k-points) and 14 s (32 k-points, spin-polarised) on 4 vCPUs (AMD EPYC).", "r²SCAN relaxation (20 atoms, 32 k-points, 7 steps): 17 s on 4 vCPUs (AMD EPYC).", "r²SCAN single point with band energies (20 atoms, 32 k-points, bands at 65 k-points): 7 s on 16 vCPUs (AMD EPYC).", "r²SCAN single point with band energies (20 atoms, 32 k-points, bands at 15 k-points): 7 s on 4 vCPUs (AMD EPYC).", "Together these used 5.0 vCPU-minutes."]}}